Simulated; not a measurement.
{"formula": "Pd4Ga3", "space_group": "R-3", "property": "Bader charges", "method": {"name": "r²SCAN, with Bader's analysis of the density", "program": "our DFT code", "known_error": "In our tests on over 100 crystals, our DFT code's and VASP's mean charges of an element differed by 0.01 e in the median, and by about 0.3 e at most, in perchlorates, where our DFT code's match a calculation with all the electrons."}, "notes": ["Sites are numbered by element in the order of the structure's list, and are given only where an element's atoms differ by 0.05 e or more.", "A Bader charge is not an oxidation state: in a salt it's usually smaller, and in an alloy it also counts how the atoms share the space.", "Our own script averages the atoms' charges, and gives any maximum of the density on a bond between two like atoms of a non-metal or metalloid to those atoms.", "Electrons between the atoms, as in an electride, count as an atom's unless the density has a maximum there."], "values": {"mean_charges_e": {"Pd": -0.44, "Ga": 0.59}, "charges_of_unlike_sites_e": {"Pd1": -0.43, "Pd2": -0.2, "Pd3": -0.48}, "mean_basin_volumes_Å3": {"Pd": 16.7, "Ga": 12.5}}, "structure": {"cell": {"a": 11.602, "c": 5.359}, "sites": [["Pd", "3a", 0, 0, 0], ["Pd", "3b", 0, 0, 0.5], ["Pd", "18f", 0.0223, 0.2329, 0.3124], ["Ga", "18f", 0.0226, 0.2165, 0.8038]], "relaxed_in": "r²SCAN", "starting_structure": "a calculated one from the Alexandria database"}, "ground_state": {"method": "r²SCAN", "program": "our DFT code", "energy_above_hull_meV_per_atom": 42, "magnetic_order": "none"}, "run_times": {"this_property": ["Our DFT code, r²SCAN single point with Bader charges (14 atoms, 490 k-points): 18 s on 16 vCPUs (AMD EPYC)."]}}